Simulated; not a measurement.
{"formula": "Ni12ZnGa3", "space_group": "P4/mmm", "property": "magnetic ground state among collinear orders", "method": {"name": "r²SCAN", "program": "dft", "known_error": "On metals of V to Ni other than oxides and halides in our tests, it told rightly whether a magnet has a net moment or is an antiferromagnet in 82 of 96, made strong magnets' net moments 14% too large on average, and gave moments to 13 of 22 that have no magnetic order. Its competing phases and elements may have used any of our builds. Put on one zero, their energies agreed within 0.13 meV per atom in nine of ten, but about one magnetic run in fifty ended in another state."}, "notes": ["The moments are spins alone, and a site's is that within a sphere whose radius is about 0.4 of its atom's shortest bond.", "A label such as Ni1 counts that element's sites, in the structure's order.", "Moments that are too large can reverse the polarisation's sign, as they do in iron.", "In our tests r²SCAN made most magnetic metals' net moments too large, a few by over half. A weak moment can be several times too large, and even a large one may not be real."], "caution": "Some of these results are doubtful; see the notes after them.", "values": {"magnetic_order": "ferromagnetic", "kind_of_order_is_decided_in_this_method": true, "net_moment_μB_per_formula_unit": 4.31, "magnetisation_T": 0.28, "site_moments_μB": {"Ni1": 0.5, "Ni2": 0.39, "Ni3": 0.4, "Ni4": 0.45, "Ni5": 0.38}, "spin_polarisation_at_fermi_level_percent": -58, "list_of_orders": [{"order": "parallel spins", "energy_meV_per_magnetic_atom": 0}, {"order": "spins opposed in all of the Ni3–Ni4 pairs at 2.50 Å and all of the Ni4–Ni5 pairs at 3.53 Å", "energy_meV_per_magnetic_atom": 16.7}, {"order": "spins opposed in all of the Ni4–Ni5 pairs at 3.53 Å (0.2 μB on only 1/3 of the Ni)", "energy_meV_per_magnetic_atom": 35}]}, "structure": {"cell": {"a": 3.54, "c": 14.132}, "sites": [["Ni", "1a", 0, 0, 0], ["Ni", "1b", 0, 0, 0.5], ["Ni", "2g", 0, 0, 0.2501], ["Ni", "4i", 0, 0.5, 0.1249], ["Ni", "4i", 0, 0.5, 0.3747], ["Zn", "1c", 0.5, 0.5, 0], ["Ga", "1d", 0.5, 0.5, 0.5], ["Ga", "2h", 0.5, 0.5, 0.2491]], "relaxed_in": "r²SCAN", "starting_structure": "a calculated one from the Alexandria database"}, "ground_state": {"method": "r²SCAN", "program": "dft", "energy_above_hull_meV_per_atom": 6}, "notes_on_the_results": {"notes": ["By their coarse meshes of k-points, the list's energies can be several meV off.", "The polarisation is averaged over about 0.1 eV, and is negative since it favours the minority spin.", "This is the lowest state found from 35 collinear starts. The list's distances and energies, per Ni, are from rougher runs with fewer k-points, on the structure relaxed from parallel spins. The list leaves out the state without moments, which lies at +36."]}}